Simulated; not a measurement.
{"formula": "K3Cu3Ta2S8", "space_group": "C2/c", "property": "electric field gradients and quadrupole couplings", "method": {"name": "r²SCAN+rVV10", "program": "dft", "known_error": "In our tests on 74 crystals, 83 quadrupole couplings of various elements lay typically 10% from the measured ones, and within 25% four times in five, though small ones can be far off."}, "notes": ["The gradients are for atoms at rest. Vzz is the tensor's principal value of largest size. A coupling is the size of eQVzz/h, for the isotope's tabulated quadrupole moment Q (Stone, IAEA, INDC(NDS)-0833, 2021). A site's number counts its element's sites in the structure's order.", "Spin–orbit coupling is left out, which can move the gradients at and beside Ta. In our tests it moved some heavy elements' by next to nothing, and Bi's in Bi₂Se₃ by over half.", "The remaining notes are on the crystal's structure and ground state.", "r²SCAN+rVV10 puts Cu's and Ag's filled d levels too high, so such a compound's gap is typically 0.6 to 1.1 eV too narrow, and can close."], "caution": "Some of these results are doubtful; see the notes after them.", "structure": {"cell": {"a": 23.325, "b": 5.51, "c": 14.196, "beta": 121}, "sites": [["K", "4a", 0, 0, 0], ["K", "8f", 0.1898, 0.4669, 0.0932], ["Cu", "4e", 0, 0.7261, 0.25], ["Cu", "8f", 0.1231, 0.2217, 0.2816], ["Ta", "8f", 0.1269, 0.2785, 0.7807], ["S", "8f", 0.038, 0.4837, 0.1591], ["S", "8f", 0.0916, 0.0425, 0.8753], ["S", "8f", 0.1575, 0.0262, 0.6866], ["S", "8f", 0.2125, 0.4727, 0.3929]], "relaxed_in": "r²SCAN+rVV10", "starting_structure": "a calculated one from the Materials Project"}, "values": {"sites": {"K1": {"Vzz_1e21_V_per_m2": -1.19, "asymmetry": 0.43, "isotope": "39K", "quadrupole_coupling_size_MHz": 1.74, "highest_NQR_line_MHz": 0.894}, "K2": {"Vzz_1e21_V_per_m2": 0.94, "asymmetry": 0.56, "isotope": "39K", "quadrupole_coupling_size_MHz": 1.37, "highest_NQR_line_MHz": 0.718}, "Cu1": {"Vzz_1e21_V_per_m2": 1.3, "asymmetry": 0.92, "Vzz_axis": "at 49° to its shortest bond (to S)", "isotope": "63Cu", "quadrupole_coupling_size_MHz": 6.91, "highest_NQR_line_MHz": 3.91}, "Cu2": {"Vzz_1e21_V_per_m2": -1.7, "asymmetry": 0.4, "Vzz_axis": "at 34° to its shortest bond (to S)", "isotope": "63Cu", "quadrupole_coupling_size_MHz": 9.04, "highest_NQR_line_MHz": 4.64}, "Ta": {"Vzz_1e21_V_per_m2": -10.7, "asymmetry": 0.95, "isotope": "181Ta", "quadrupole_coupling_size_MHz": 824, "highest_NQR_line_MHz": 159}, "S1": {"Vzz_1e21_V_per_m2": 4.35, "asymmetry": 0.38, "isotope": "33S", "quadrupole_coupling_size_MHz": 7.3, "highest_NQR_line_MHz": 3.74}, "S2": {"Vzz_1e21_V_per_m2": 4.48, "asymmetry": 0.35, "isotope": "33S", "quadrupole_coupling_size_MHz": 7.51, "highest_NQR_line_MHz": 3.83}, "S3": {"Vzz_1e21_V_per_m2": 4.78, "asymmetry": 0.2, "isotope": "33S", "quadrupole_coupling_size_MHz": 8.02, "highest_NQR_line_MHz": 4.04}, "S4": {"Vzz_1e21_V_per_m2": 5.14, "asymmetry": 0.07, "isotope": "33S", "quadrupole_coupling_size_MHz": 8.62, "highest_NQR_line_MHz": 4.32}}}, "ground_state": {"method": "r²SCAN+rVV10", "program": "dft", "energy_above_hull_meV_per_atom": 0, "magnetic_order": "none"}, "notes_on_the_results": {"notes": ["By Löwdin's projections, Cu1's d orbitals hold 9.73 electrons, and dxy + dx²−y² − (dxz + dyz)/2 − dz² is −0.01, with z along the axis of Vzz; Cu2's d orbitals hold 9.73 electrons, and dxy + dx²−y² − (dxz + dyz)/2 − dz² is +0.03, with z along the axis of Vzz. These counts move charge from anions to cations, so they compare only between sites with like neighbours, and to about 0.03 electron. A positive imbalance makes Vzz more positive, but uneven p orbitals, which aren't counted, often outweigh it.", "Where the asymmetry is near 1, Vzz's sign and axis say little."]}, "run_times": {"this_property": ["r²SCAN+rVV10 single point with electric field gradients (32 atoms, 60 k-points): 34 s on 16 vCPUs (AMD EPYC).", "r²SCAN+rVV10 single point (32 atoms, 60 k-points): 48 s on 16 vCPUs (AMD EPYC).", "Together these used 22 vCPU-minutes."]}}